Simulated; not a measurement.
{"material": "amorphous La₂O₃", "defect": "Cr in place of La", "method": "These results are calculated by density functional theory, in the hybrid HSE06 unless a key names another functional. The film is modelled by 6 periodic cells, with no surface, which were chosen from 9 for a low energy and a wide gap. First the learned potential PET-MAD-S 1.6 quenched them from the melt at about 400 K/ps, with springs to keep hot anions from pairing. r²SCAN then aged each by keeping whichever of over 100 local disturbances lowered it, and r²SCAN+rVV10 relaxed it to zero stress. Plain r²SCAN then relaxed its atoms once more. Each site is a random La atom of a cell. The film only relaxes about the defect, and isn't melted or annealed with it, so an impurity that was there during growth may be bonded otherwise. Our plane-wave PAW DFT code relaxed each charge at fixed volume and spin, first in r²SCAN (500 eV) from distorted starts and from the neighbouring charges' structures, and then in HSE06 (450 eV) from the best of those, at Γ. Spin–orbit coupling and zero-point motion are left out. Charged cells have Kumagai and Oba's correction, and vertical levels that of Gake et al., both in our own code, with the film's dielectric constants from perturbation theory in r²SCAN, at Γ in one to three of its cells.", "known_error": "In our tests, mostly on vacancies, H and main-group guests in oxides and nitrides, a site's thermodynamic level in HSE06 moved by 0.05 eV in VASP at the same structures (root mean square), by 0.2 in a cell four times as large, and by 0.2 with 60% more starts, which moved a mean of six sites by 0.1. Most hardly moved, and a few by 1 eV or more. Those starts moved HSE06's vertical levels by 0.4 eV, and formation energies in both HSE06 and r²SCAN by 0.2, apart from two sites in Si₃N₄. Where we compared them, HSE06's gaps of such cells lay from about 1.5 eV under measured ones (SiO₂ and AlN) to about 1 over (Nb₂O₅), so whether a level near an edge is in a real film's gap isn't settled.", "check_against_measurements": "In HSE06, eleven vertical levels in amorphous oxides were 0.9 eV from measured absorption, photoemission and detrapping energies (root mean square), which misses our bar of 0.6, though an absorption also has the attraction that these leave out. The error in a change was 1.2 eV, against 2.1 for predicting none. HSE06's thermodynamic levels in two silicate glasses failed against redox potentials in melts: under 80% of pairs were in order, and changes were worse than predicting none. A melt compensates each charge and these cells don't, and the errors follow the defect's charge, by about 1 eV for each unit.", "definitions": "A level is the Fermi level at which two relaxed charges are equal in energy, whatever barrier lies between them. A vertical level keeps the atoms of its first charge, and has no attraction between electron and hole. Each method's edges are its own highest filled and lowest empty levels of the same cell with nothing added. They can be tail states, and they and the film's own traps can lie on the miscoordinated atoms that a fast quench leaves. U is the level at which a charge gains an electron less that at which it loses one. It is given only at sites where every carrier is on or beside the defect, and the spin on the Cr changes in both steps with no bond between anions made or broken, so its mean needn't be the difference of the mean levels. A carrier counts as spread if under about half of it lies in a sphere of 15 atoms' volume. So small a cell can't hold a shallow, hydrogen-like state. A state with no unpaired electron is spin-restricted. Each method has its own state of each charge, which is the lowest that it found, except that one with a spread carrier has to be 0.7 eV lower to count, and one with a carrier trapped elsewhere 0.5 eV. Charges that weren't tried can be lower, as the film itself can trap further carriers. A bond is any contact within 0.45 Å of the covalent radii's sum that no third atom bridges at over 80°. Formation energies have the Fermi level at the method's own valence edge, and exchange atoms with bcc Cr and double hcp La. They leave out what the glass itself gained, where undoing the defect shows a gain. If the Cr held all the change, its formal valence would be the charge plus 3. An atom's spin or share is that in its Voronoi cell.", "charges_tried": ["+3", "+2", "+1", "0", "−1"], "site": "1 of 6", "place_angstrom": [2.31, 11.12, 9.7], "bonds_of_the_La_that_was_there_in_r2scan": "O at 2.40, O at 2.41, O at 2.42, O at 2.51, O at 2.54, O at 2.77, O at 2.98, O at 3.13 Å", "the_host_cells_atoms_by_number_of_bonds_in_r2scan": {"La": {"5": 2, "6": 22, "7": 17, "8": 1}, "O": {"3": 2, "4": 44, "5": 15, "6": 2}}, "structure_before_relaxing_made_from_the_r2scan_host": {"lattice_angstrom": [[12.027, 0.23, 0.23], [0.225, 12.414, -0.317], [0.245, -0.328, 12.133]], "positions_angstrom": {"La1": [8.21, 11.82, 6.51], "La2": [6.06, 0.1, 10.28], "La3": [4.23, 10.18, 3.52], "La4": [5.82, 3.58, 11.82], "La5": [10.24, 11.91, 10.28], "La6": [8.06, 4.83, 2.61], "La7": [2.68, 5.59, 10.48], "La8": [1.64, 2.22, 10.28], "La9": [10.46, 7.85, 5.32], "La10": [8.44, 8.94, 8.68], "La11": [3.69, 0.41, 1.14], "La12": [8.68, 6.9, 11.78], "La13": [6.08, 7.59, 5.55], "La14": [1.89, 1.33, 4.78], "La15": [4.69, 2.47, 7.89], "La16": [1.86, 6.72, 3.96], "La17": [10.92, 2.04, 8.06], "La18": [7.89, 3.05, 5.91], "La19": [10.48, 9.98, 0.78], "La20": [12.02, 8.44, 9.94], "La21": [5.65, 0.74, 4.33], "La22": [10.21, 0.74, 4.25], "La23": [6.44, 10.21, 0.36], "La24": [6.69, 5.4, 8.74], "La25": [4.8, 11.11, 6.89], "La26": [12.77, 10.44, 3.64], "La27": [10.15, 3.08, 11.61], "La28": [5.02, 7.0, 1.94], "La29": [11.16, 4.2, 4.68], "La30": [8.05, 9.98, 3.64], "La31": [2.45, 8.18, 7.1], "La32": [12.13, 0.87, 1.32], "La33": [2.09, 3.74, 1.67], "La34": [11.43, 6.48, 1.63], "La35": [10.75, 5.68, 8.29], "La36": [7.64, 1.15, 1.41], "La37": [1.79, 4.49, 6.97], "La38": [4.96, 8.41, 9.93], "La39": [-0.36, 10.62, 6.63], "La40": [4.68, 4.27, 4.52], "La41": [2.13, 8.89, 0.52], "O42": [6.67, 15.31, 3.55], "O43": [10.18, 0.83, 12.66], "O44": [6.18, 3.08, 9.66], "O45": [8.02, 11.68, 11.45], "O46": [12.71, 5.19, 3.24], "O47": [3.74, 9.72, 8.36], "O48": [10.08, 10.51, 5.04], "O49": [8.19, 8.41, 5.53], "O50": [3.61, -0.27, 5.23], "O51": [4.93, 5.98, 10.16], "O52": [11.24, 11.61, 2.31], "O53": [4.13, 9.05, 5.65], "O54": [0.99, 9.72, 8.24], "O55": [7.79, 3.27, 0.75], "O56": [0.81, 8.76, 5.38], "O57": [8.37, 9.17, 1.33], "O58": [9.26, 3.05, 3.93], "O59": [9.66, 4.15, 6.99], "O60": [2.84, 3.67, 8.86], "O61": [6.36, 1.2, 6.61], "O62": [0.34, 0.31, 9.21], "O63": [3.15, 6.08, 5.79], "O64": [12.26, -0.14, 5.5], "O65": [0.18, 1.83, 3.12], "O66": [6.65, 5.93, 0.74], "O67": [6.82, 10.91, 8.23], "O68": [5.76, 1.3, 12.34], "O69": [12.46, 2.97, 6.36], "O70": [11.65, 3.73, 9.54], "O71": [9.92, 6.11, 3.69], "O72": [10.47, 8.05, 7.76], "O73": [12.19, 3.25, 0.33], "O74": [6.25, 5.93, 3.83], "O75": [5.4, -0.7, 2.39], "O76": [9.75, 11.13, 8.1], "O77": [3.37, 2.08, 2.91], "O78": [2.57, 8.07, 10.4], "O79": [2.37, 11.26, 1.96], "O80": [3.37, 2.91, 5.96], "O81": [1.17, 6.3, 8.57], "O82": [11.95, 6.03, 6.03], "O83": [6.0, 8.74, 3.21], "O84": [3.52, 5.35, 2.78], "O85": [7.18, 8.46, 10.69], "O86": [1.92, 6.2, 12.65], "O87": [3.96, 0.41, 8.9], "O88": [8.23, 12.45, 3.33], "O89": [9.57, 5.42, 0.74], "O90": [2.79, 8.46, 2.81], "O91": [9.47, 1.61, 9.86], "O92": [2.41, 12.83, 11.41], "O93": [6.44, 10.93, 5.06], "O94": [6.06, 4.38, 6.74], "O95": [6.32, 7.57, 7.95], "O96": [8.83, 6.16, 9.56], "O97": [11.71, 8.67, 2.54], "O98": [3.4, 3.55, 11.76], "O99": [4.47, 8.76, 0.38], "O100": [9.95, 9.49, 10.46], "O101": [0.57, 10.22, 11.31], "O102": [11.13, 7.52, 11.95], "O103": [4.73, -1.43, 11.38], "O104": [9.4, 1.2, 6.42], "Cr105": [2.31, 11.12, 9.7]}}, "gap_in_hse06_ev": 4.92, "gap_in_r2scan_ev": 3.86, "levels": [{"charges": "+3/+2", "above_valence_edge_in_hse06_ev": 0.81, "below_conduction_edge_in_hse06_ev": 4.12, "above_valence_edge_in_r2scan_ev": 0.65}, {"charges": "+2/+1", "above_valence_edge_in_hse06_ev": 1.6, "below_conduction_edge_in_hse06_ev": 3.32, "above_valence_edge_in_r2scan_ev": 0.89}, {"charges": "+1/0", "above_valence_edge_in_hse06_ev": 2.01, "below_conduction_edge_in_hse06_ev": 2.91, "above_valence_edge_in_r2scan_ev": 1.61}, {"charges": "0/−1", "above_valence_edge_in_hse06_ev": 3.03, "below_conduction_edge_in_hse06_ev": 1.9, "above_valence_edge_in_r2scan_ev": 2.59}], "vertical_levels": [{"from_charge": "+3", "to_charge": "+2", "above_valence_edge_in_hse06_ev": 2.24, "below_conduction_edge_in_hse06_ev": 2.68}, {"from_charge": "+2", "to_charge": "+1", "above_valence_edge_in_hse06_ev": 2.36, "below_conduction_edge_in_hse06_ev": 2.56}, {"from_charge": "+1", "to_charge": "+2", "above_valence_edge_in_hse06_ev": -0.02, "below_conduction_edge_in_hse06_ev": 4.94, "notes_on_hse06": ["Here it lies within the valence band."]}, {"from_charge": "+1", "to_charge": "0", "above_valence_edge_in_hse06_ev": 3.59, "below_conduction_edge_in_hse06_ev": 1.33}, {"from_charge": "0", "to_charge": "+1", "above_valence_edge_in_hse06_ev": 0.56, "below_conduction_edge_in_hse06_ev": 4.36}, {"from_charge": "0", "to_charge": "−1", "above_valence_edge_in_hse06_ev": 4.59, "below_conduction_edge_in_hse06_ev": 0.33}, {"from_charge": "−1", "to_charge": "0", "above_valence_edge_in_hse06_ev": 1.21, "below_conduction_edge_in_hse06_ev": 3.72}], "u_by_charge_in_hse06_ev": {"+2": 0.79, "+1": 0.41, "0": 1.01}, "states_in_hse06": [{"charge": "+3", "unpaired_electrons": 0, "lowest_of_the_charges_tried_at_fermi_levels": "below 0.81 eV", "formation_energy_in_r2scan_ev": 1.22, "correction_included_in_hse06_ev": 0.15, "bonds_of_the_added_Cr": "O at 1.61, O at 1.61, O at 1.65, O at 1.65 Å", "other_minima": [{"uncorrected_energy_over_this_in_hse06_ev": 0.79, "unpaired_electrons": 2, "carriers": "some trapped elsewhere in the film"}], "unpaired_electrons_tried_in_either_method": [0, 2], "starts": {"HSE06": 2, "r²SCAN": 17}, "largest_force_ev_per_angstrom": 0.012, "relaxed_positions_of_atoms_that_moved_over_0.15_angstrom": {"La1": [8.05, 12.0, 6.79], "La2": [5.68, 0.02, 10.35], "La3": [4.21, 10.05, 3.8], "La4": [6.0, 3.29, 11.96], "La5": [10.01, 12.01, 10.36], "La7": [2.87, 6.03, 10.21], "La8": [1.93, 2.64, 10.4], "La9": [10.46, 7.55, 4.9], "La10": [8.56, 8.71, 8.42], "La11": [3.82, 0.61, 1.33], "La13": [6.13, 7.3, 5.65], "La15": [4.8, 2.65, 7.84], "La17": [10.85, 2.28, 7.99], "La18": [7.99, 3.18, 5.8], "La19": [10.14, 10.03, 0.98], "La20": [12.31, 8.77, 10.17], "La22": [10.15, 0.53, 4.43], "La23": [6.53, 10.31, 0.47], "La24": [6.89, 5.29, 8.78], "La25": [4.59, 11.15, 6.99], "La26": [12.79, 10.33, 3.46], "La27": [10.32, 3.11, 11.66], "La29": [11.26, 4.09, 4.38], "La30": [7.9, 9.93, 3.92], "La31": [2.3, 8.01, 7.04], "La32": [12.11, 0.72, 1.2], "La34": [11.82, 6.71, 0.96], "La35": [10.89, 5.84, 8.3], "La36": [7.97, 1.21, 1.66], "La38": [5.36, 8.48, 9.74], "La39": [-0.61, 10.34, 6.56], "La40": [4.65, 4.11, 4.34], "La41": [2.81, 9.61, 0.18], "O42": [6.78, 15.29, 3.41], "O43": [10.24, 0.98, 12.66], "O45": [8.68, 11.23, 12.17], "O46": [12.57, 5.46, 2.89], "O47": [2.09, 10.84, 7.79], "O48": [9.73, 10.79, 5.31], "O49": [8.3, 8.24, 5.67], "O51": [5.22, 6.18, 10.08], "O53": [4.19, 8.97, 6.06], "O54": [-0.14, 12.0, 8.4], "O55": [7.93, 3.29, 0.68], "O57": [8.13, 8.94, 1.51], "O58": [9.4, 2.77, 3.81], "O59": [9.6, 4.16, 7.24], "O60": [3.06, 4.0, 8.88], "O61": [6.4, 1.45, 6.51], "O62": [1.56, 1.17, 8.14], "O63": [2.99, 6.12, 5.74], "O64": [12.2, -0.38, 5.39], "O65": [0.59, 1.98, 2.93], "O66": [6.62, 5.77, 0.78], "O67": [6.46, 10.84, 8.43], "O68": [6.18, 0.93, 12.55], "O69": [12.38, 2.98, 6.15], "O70": [11.82, 3.9, 9.41], "O71": [9.59, 5.74, 4.01], "O72": [10.96, 8.42, 8.06], "O73": [12.3, 2.82, 0.25], "O75": [5.16, -0.94, 2.61], "O76": [9.49, 10.92, 8.29], "O77": [3.64, 2.06, 3.17], "O78": [3.03, 8.42, 9.36], "O79": [2.19, 11.43, 1.53], "O82": [11.93, 5.99, 5.87], "O83": [5.9, 8.6, 3.6], "O85": [7.56, 8.76, 10.61], "O86": [1.84, 4.71, 11.83], "O87": [4.24, 0.6, 8.81], "O88": [8.15, 12.3, 3.37], "O89": [9.8, 5.59, 0.64], "O90": [2.74, 8.61, 2.59], "O91": [9.67, 1.72, 9.92], "O92": [1.85, 12.33, 10.11], "O93": [6.4, 11.01, 5.33], "O94": [6.16, 4.54, 6.68], "O95": [6.56, 7.5, 7.95], "O96": [8.91, 6.38, 9.44], "O97": [11.41, 8.51, 2.76], "O98": [3.64, 2.24, 12.1], "O99": [4.81, 8.59, 0.23], "O100": [10.74, 7.89, 11.61], "O101": [-0.29, 10.45, 11.15], "O102": [13.56, 7.86, 11.9], "O103": [4.57, -1.5, 11.66], "Cr105": [1.49, 12.18, 8.55]}}, {"charge": "+2", "unpaired_electrons": 1, "carriers": "on or beside the defect", "lowest_of_the_charges_tried_at_fermi_levels": "above 0.81 eV and below 1.60 eV", "formation_energy_in_r2scan_ev": 1.87, "correction_included_in_hse06_ev": -0.01, "bonds_of_the_added_Cr": "O at 1.63, O at 1.74, O at 1.75, O at 1.83, O at 2.05 Å", "atoms_with_most_spin": [{"atom": "Cr105", "spin": 1.04}, {"atom": "O92", "spin": -0.1, "from_the_added_atom_angstrom": 1.6, "bonds": "Cr at 1.63, La at 2.56, La at 2.90, La at 3.09 Å"}], "other_minima": [{"uncorrected_energy_over_this_in_hse06_ev": 0.3, "unpaired_electrons": 1}, {"uncorrected_energy_over_this_in_hse06_ev": 1.02, "unpaired_electrons": 3, "carriers": "some trapped elsewhere in the film"}], "unpaired_electrons_tried_in_either_method": [1, 3], "starts": {"HSE06": 3, "r²SCAN": 17}, "largest_force_ev_per_angstrom": 0.024, "relaxed_positions_of_atoms_that_moved_over_0.15_angstrom": {"La1": [8.1, 11.93, 6.56], "La2": [6.92, -0.07, 10.63], "La3": [4.09, 10.12, 3.77], "La4": [6.04, 3.55, 11.9], "La5": [10.88, 11.9, 9.95], "La7": [2.89, 5.5, 10.5], "La8": [1.88, 1.4, 9.91], "La10": [8.63, 8.95, 8.62], "La11": [3.82, 0.26, 0.87], "La15": [4.81, 2.62, 8.04], "La17": [10.79, 2.18, 7.89], "La19": [9.95, 10.3, 0.51], "La20": [12.02, 8.11, 10.33], "La21": [5.37, 0.75, 4.49], "La23": [6.31, 9.99, 0.73], "La24": [6.71, 5.62, 8.64], "La25": [4.7, 11.28, 7.14], "La26": [12.53, 10.32, 3.59], "La27": [10.02, 2.94, 11.41], "La28": [4.92, 6.84, 1.99], "La29": [11.2, 4.18, 4.53], "La32": [12.47, 0.64, 1.38], "La33": [2.42, 3.62, 1.8], "La35": [10.68, 5.72, 8.14], "La36": [7.38, 1.22, 1.91], "La38": [5.19, 8.68, 9.89], "La40": [4.72, 4.32, 4.69], "O43": [11.52, 1.19, 11.76], "O44": [6.27, 3.52, 9.68], "O45": [8.4, 11.58, 12.18], "O46": [12.73, 5.12, 2.96], "O47": [3.39, 9.95, 8.52], "O48": [10.32, 10.36, 4.83], "O50": [3.47, -0.29, 5.44], "O51": [4.78, 6.38, 9.67], "O52": [11.12, 11.64, 2.11], "O53": [4.17, 9.06, 5.87], "O54": [0.87, 9.75, 8.64], "O55": [7.92, 3.1, 0.81], "O56": [1.0, 8.86, 5.5], "O57": [8.33, 9.15, 1.57], "O58": [9.29, 2.95, 3.81], "O59": [9.63, 4.22, 6.79], "O60": [2.71, 3.49, 9.13], "O62": [0.14, 0.24, 8.54], "O63": [3.08, 6.09, 5.98], "O67": [6.8, 11.07, 8.37], "O70": [11.16, 3.78, 9.5], "O71": [9.89, 5.97, 3.62], "O72": [10.5, 8.01, 7.6], "O73": [14.18, 2.08, 0.37], "O75": [5.32, -0.6, 2.51], "O76": [9.79, 11.09, 7.92], "O77": [3.45, 2.0, 3.14], "O78": [2.66, 8.52, 10.32], "O79": [2.27, 11.15, 1.78], "O80": [3.38, 2.95, 6.13], "O82": [12.05, 5.96, 5.9], "O83": [5.86, 8.83, 3.17], "O84": [3.46, 5.35, 3.07], "O85": [7.31, 8.58, 10.81], "O86": [1.37, 6.63, 11.94], "O87": [3.83, 0.72, 8.84], "O88": [8.2, 12.47, 3.62], "O89": [9.64, 5.3, 0.63], "O91": [9.12, 1.21, 10.0], "O92": [2.54, 11.48, 10.54], "O93": [6.31, 10.98, 5.22], "O94": [6.14, 4.51, 6.7], "O95": [6.5, 7.85, 7.92], "O96": [8.86, 6.37, 9.49], "O97": [11.85, 8.2, 3.15], "O98": [3.97, 4.49, 12.37], "O99": [4.44, 8.57, 0.26], "O100": [10.13, 9.66, 10.31], "O101": [0.69, 9.87, 11.27], "O102": [10.68, 7.72, 12.17], "O103": [5.26, -1.46, 11.55], "Cr105": [2.11, 10.09, 9.81]}}, {"charge": "+1", "unpaired_electrons": 2, "carriers": "on or beside the defect", "lowest_of_the_charges_tried_at_fermi_levels": "above 1.60 eV and below 2.01 eV", "formation_energy_in_r2scan_ev": 2.76, "correction_included_in_hse06_ev": -0.05, "bonds_of_the_added_Cr": "O at 1.76, O at 1.83, O at 1.83, O at 1.98, O at 2.02 Å", "atoms_with_most_spin": [{"atom": "Cr105", "spin": 1.95}], "unpaired_electrons_tried_in_either_method": [0, 2], "starts": {"HSE06": 1, "r²SCAN": 20}, "largest_force_ev_per_angstrom": 0.04, "relaxed_positions_of_atoms_that_moved_over_0.15_angstrom": {"La2": [6.33, 0.1, 10.25], "La3": [4.1, 10.25, 3.58], "La4": [6.02, 3.56, 11.75], "La5": [10.49, 11.99, 10.24], "La6": [7.9, 4.74, 2.73], "La8": [2.26, 1.81, 10.24], "La9": [10.27, 7.6, 5.26], "La10": [8.58, 8.91, 8.81], "La11": [3.87, 0.64, 0.95], "La12": [8.47, 6.84, 11.71], "La13": [5.83, 7.55, 5.6], "La15": [4.86, 2.64, 7.8], "La16": [1.71, 6.74, 4.04], "La17": [10.97, 2.15, 7.9], "La19": [10.18, 10.22, 0.65], "La20": [12.24, 8.31, 10.18], "La23": [6.49, 10.27, 0.52], "La24": [6.4, 5.6, 8.78], "La25": [4.68, 11.3, 6.99], "La26": [12.64, 10.26, 3.66], "La27": [10.59, 3.17, 11.52], "La29": [11.16, 4.08, 4.57], "La30": [7.95, 9.85, 3.76], "La31": [2.54, 8.17, 7.26], "La32": [12.35, 0.73, 1.33], "La33": [2.06, 3.84, 1.53], "La34": [11.48, 6.67, 1.6], "La36": [8.03, 1.23, 1.34], "La38": [4.87, 8.89, 10.0], "La39": [-0.42, 10.34, 6.65], "La41": [2.22, 9.39, 0.48], "O43": [10.47, 0.77, 12.61], "O44": [6.4, 3.26, 9.57], "O45": [8.49, 11.47, 11.57], "O46": [12.6, 5.22, 3.14], "O47": [3.26, 10.41, 8.79], "O48": [9.84, 10.53, 5.15], "O49": [7.97, 8.22, 5.57], "O51": [5.08, 5.62, 10.68], "O53": [4.09, 9.26, 5.82], "O54": [0.87, 9.67, 8.45], "O55": [8.22, 3.42, 0.72], "O56": [0.98, 8.77, 5.56], "O57": [8.43, 8.99, 1.39], "O58": [9.24, 2.86, 3.97], "O62": [0.67, -0.04, 9.12], "O63": [3.03, 6.16, 5.86], "O64": [12.22, -0.34, 5.49], "O66": [6.72, 5.89, 0.91], "O67": [6.68, 10.82, 8.25], "O68": [6.2, 1.22, 12.36], "O70": [11.65, 3.84, 9.3], "O71": [9.73, 5.85, 3.6], "O73": [12.55, 2.86, 0.13], "O74": [6.07, 5.96, 3.83], "O75": [5.15, -0.7, 2.42], "O76": [9.7, 11.03, 8.27], "O83": [5.83, 8.76, 3.29], "O86": [1.7, 5.42, 12.37], "O87": [4.4, 0.73, 8.99], "O88": [8.23, 12.29, 3.06], "O89": [10.07, 5.86, -0.06], "O90": [2.56, 8.54, 2.73], "O91": [9.82, 1.62, 9.89], "O92": [2.56, 12.17, 11.05], "O94": [6.08, 4.52, 6.69], "O95": [5.22, 7.54, 8.05], "O96": [8.56, 6.38, 9.3], "O97": [11.58, 8.2, 3.45], "O98": [3.72, 2.67, 11.9], "O99": [4.51, 8.92, 0.43], "O100": [10.02, 8.82, 10.68], "O101": [0.59, 10.49, 10.91], "O102": [12.23, 8.42, 12.66], "O103": [5.17, -1.34, 11.47], "Cr105": [1.73, 11.04, 9.59]}}, {"charge": "0", "unpaired_electrons": 3, "carriers": "on or beside the defect", "lowest_of_the_charges_tried_at_fermi_levels": "above 2.01 eV and below 3.03 eV", "formation_energy_in_r2scan_ev": 4.38, "bonds_of_the_added_Cr": "O at 1.94, O at 1.96, O at 2.00, O at 2.02, O at 2.06 Å", "atoms_with_most_spin": [{"atom": "Cr105", "spin": 2.81}], "unpaired_electrons_tried_in_either_method": [1, 3], "starts": {"HSE06": 1, "r²SCAN": 18}, "largest_force_ev_per_angstrom": 0.019, "relaxed_positions_of_atoms_that_moved_over_0.15_angstrom": {"La2": [6.34, 0.11, 10.23], "La4": [5.98, 3.55, 11.77], "La5": [10.5, 12.06, 10.21], "La6": [7.9, 4.75, 2.75], "La8": [2.21, 1.75, 10.22], "La9": [10.3, 7.67, 5.32], "La10": [8.56, 8.9, 8.83], "La11": [3.85, 0.64, 0.94], "La12": [8.47, 6.85, 11.71], "La13": [5.82, 7.56, 5.59], "La15": [4.85, 2.63, 7.81], "La16": [1.72, 6.74, 4.05], "La17": [11.03, 2.11, 7.94], "La19": [10.19, 10.25, 0.6], "La20": [12.2, 8.29, 10.19], "La23": [6.48, 10.26, 0.5], "La24": [6.37, 5.6, 8.8], "La25": [4.7, 11.29, 6.97], "La26": [12.62, 10.27, 3.68], "La27": [10.56, 3.17, 11.54], "La30": [7.98, 9.84, 3.74], "La31": [2.55, 8.23, 7.26], "La32": [12.32, 0.69, 1.27], "La33": [2.02, 3.81, 1.52], "La34": [11.45, 6.67, 1.64], "La36": [8.0, 1.22, 1.34], "La38": [4.84, 8.93, 9.97], "La39": [-0.36, 10.46, 6.69], "La41": [2.19, 9.4, 0.49], "O43": [10.42, 0.83, 12.62], "O44": [6.36, 3.24, 9.59], "O45": [8.48, 11.44, 11.6], "O47": [3.34, 10.3, 8.59], "O48": [9.93, 10.45, 5.16], "O49": [7.97, 8.24, 5.57], "O51": [5.03, 5.6, 10.7], "O53": [4.09, 9.23, 5.75], "O54": [0.86, 9.62, 8.46], "O55": [8.17, 3.42, 0.75], "O56": [0.96, 8.83, 5.59], "O57": [8.43, 9.01, 1.38], "O58": [9.24, 2.88, 4.0], "O59": [9.77, 4.05, 6.95], "O62": [0.46, 0.0, 9.08], "O64": [12.24, -0.29, 5.49], "O66": [6.7, 5.89, 0.92], "O68": [6.18, 1.22, 12.34], "O70": [11.68, 3.83, 9.31], "O71": [9.73, 5.88, 3.6], "O73": [12.53, 2.83, 0.11], "O74": [6.05, 5.97, 3.84], "O75": [5.18, -0.68, 2.4], "O76": [9.7, 11.01, 8.27], "O83": [5.85, 8.77, 3.25], "O86": [1.66, 5.39, 12.36], "O87": [4.39, 0.71, 8.99], "O88": [8.25, 12.31, 3.11], "O89": [10.04, 5.83, -0.02], "O90": [2.55, 8.54, 2.74], "O91": [9.74, 1.7, 9.89], "O92": [2.55, 12.14, 11.07], "O95": [5.23, 7.54, 8.04], "O96": [8.53, 6.33, 9.32], "O97": [11.62, 8.18, 3.48], "O98": [3.69, 2.62, 11.91], "O99": [4.47, 8.94, 0.44], "O100": [9.97, 8.71, 10.71], "O101": [0.35, 10.57, 10.99], "O102": [12.22, 8.4, 12.68], "O103": [5.17, -1.33, 11.44], "Cr105": [1.71, 10.98, 9.58]}}, {"charge": "−1", "unpaired_electrons": 4, "carriers": "on or beside the defect", "lowest_of_the_charges_tried_at_fermi_levels": "above 3.03 eV", "formation_energy_in_r2scan_ev": 6.96, "correction_included_in_hse06_ev": 0.16, "bonds_of_the_added_Cr": "O at 2.01, O at 2.07, O at 2.08, O at 2.10 Å", "atoms_with_most_spin": [{"atom": "Cr105", "spin": 3.68}], "unpaired_electrons_tried_in_either_method": [0, 2, 4], "starts": {"HSE06": 1, "r²SCAN": 19}, "largest_force_ev_per_angstrom": 0.031, "relaxed_positions_of_atoms_that_moved_over_0.15_angstrom": {"La2": [6.34, 0.06, 10.25], "La4": [5.96, 3.54, 11.76], "La5": [10.55, 12.11, 10.16], "La6": [7.92, 4.77, 2.72], "La8": [2.21, 1.71, 10.21], "La9": [10.34, 7.74, 5.37], "La10": [8.56, 8.91, 8.85], "La11": [3.85, 0.62, 0.96], "La12": [8.47, 6.85, 11.74], "La13": [5.86, 7.56, 5.59], "La15": [4.84, 2.58, 7.8], "La16": [1.73, 6.73, 4.04], "La17": [10.97, 2.15, 7.96], "La19": [10.2, 10.27, 0.57], "La20": [12.23, 8.27, 10.19], "La23": [6.47, 10.25, 0.51], "La24": [6.42, 5.54, 8.78], "La25": [4.74, 11.24, 6.97], "La26": [12.61, 10.28, 3.7], "La27": [10.53, 3.17, 11.55], "La30": [8.0, 9.85, 3.72], "La31": [2.53, 8.23, 7.24], "La32": [12.32, 0.67, 1.27], "La33": [1.98, 3.78, 1.53], "La34": [11.43, 6.67, 1.68], "La36": [7.98, 1.21, 1.33], "La38": [4.85, 8.8, 9.99], "La39": [-0.27, 10.62, 6.77], "La40": [4.57, 4.24, 4.42], "La41": [2.18, 9.37, 0.5], "O43": [10.39, 0.83, 12.64], "O44": [6.33, 3.2, 9.58], "O45": [8.43, 11.44, 11.58], "O47": [3.46, 10.13, 8.55], "O48": [9.96, 10.48, 5.15], "O49": [8.01, 8.26, 5.53], "O51": [5.03, 5.61, 10.64], "O53": [4.12, 9.19, 5.73], "O54": [0.9, 9.56, 8.49], "O55": [8.1, 3.4, 0.74], "O56": [0.99, 8.91, 5.61], "O57": [8.44, 9.01, 1.38], "O62": [0.1, 0.11, 8.74], "O66": [6.67, 5.88, 0.91], "O68": [6.14, 1.21, 12.33], "O70": [11.58, 3.88, 9.39], "O71": [9.74, 5.91, 3.59], "O73": [12.52, 2.78, 0.08], "O74": [6.07, 5.95, 3.83], "O75": [5.18, -0.69, 2.4], "O76": [9.7, 10.98, 8.27], "O78": [2.64, 7.95, 10.53], "O86": [1.6, 5.33, 12.36], "O87": [4.35, 0.66, 8.98], "O88": [8.24, 12.32, 3.11], "O89": [9.96, 5.77, 0.14], "O90": [2.57, 8.52, 2.73], "O91": [9.63, 1.74, 9.92], "O92": [2.59, 12.17, 11.14], "O95": [5.45, 7.53, 8.01], "O96": [8.55, 6.29, 9.37], "O97": [11.66, 8.18, 3.52], "O98": [3.65, 2.68, 11.87], "O99": [4.47, 8.9, 0.45], "O100": [9.99, 8.66, 10.72], "O101": [0.32, 10.6, 11.08], "O102": [12.22, 8.38, 12.7], "O103": [5.16, -1.38, 11.44], "Cr105": [1.87, 10.81, 9.73]}}]}